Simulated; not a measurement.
{"formula": "Ac3PN5", "space_group": "I4/mcm", "property": "electric field gradients and quadrupole couplings", "method": {"name": "r²SCAN", "program": "dft", "known_error": "In our tests on 74 crystals, none a known magnet or with a U, 83 quadrupole couplings lay typically 10% from the measured ones, but small ones can be far off, and in four salts with nearly degenerate d orbitals Fe's Mössbauer splittings were mostly 1.6 to 3 times too large."}, "notes": ["The gradients are for atoms at rest. Vzz is the tensor's principal value of largest size. A coupling is the size of eQVzz/h, for the isotope's tabulated quadrupole moment Q (Stone, IAEA, INDC(NDS)-0833, 2021). A site's number counts its element's sites in the structure's order.", "We haven't compared a gradient at Ac1 and Ac2 with measurement, so the known error doesn't cover it.", "The gradients are those of the magnetic state, whose order, uneven filling of the orbitals or slight distortion can give a site a gradient or an asymmetry that the structure's symmetry forbids. Where it makes a site's atoms differ, the largest is given. An NQR line leaves out the hyperfine field of that order, which would split it.", "The values leave out spin–orbit coupling.", "The remaining notes are on the crystal's structure and ground state.", "r²SCAN can give a metal moments that are too large, or that the real one lacks, and can choose the wrong order."], "caution": "Some of these results are doubtful; see the notes after them.", "structure": {"cell": {"a": 7.137, "c": 11.217}, "sites": [["Ac", "4a", 0, 0, 0.25], ["Ac", "8h", 0.1825, 0.6825, 0], ["P", "4b", 0, 0.5, 0.25], ["N", "4c", 0, 0, 0], ["N", "16l", 0.1289, 0.6289, 0.3413]], "relaxed_in": "r²SCAN", "starting_structure": "a calculated one from the Alexandria database"}, "values": {"sites": {"Ac1": {"Vzz_1e21_V_per_m2": -14.8, "asymmetry": 0.0}, "Ac2": {"Vzz_1e21_V_per_m2": 11.3, "asymmetry": 0.82}, "P": {"Vzz_1e21_V_per_m2": -1.15, "asymmetry": 0.0}, "N1": {"Vzz_1e21_V_per_m2": -1.26, "asymmetry": 0.0, "Vzz_axis": "along c (towards a neighbouring Ac)", "isotope": "14N", "quadrupole_coupling_size_MHz": 0.622, "highest_NQR_line_MHz": 0.467}, "N2": {"Vzz_1e21_V_per_m2": -0.93, "asymmetry": 0.75, "Vzz_axis": "at right angles to c", "isotope": "14N", "quadrupole_coupling_size_MHz": 0.462, "highest_NQR_line_MHz": 0.433}}}, "ground_state": {"method": "r²SCAN", "program": "dft", "energy_above_hull_meV_per_atom": 0, "magnetic_order": "ferromagnetic"}, "notes_on_the_results": {"notes": ["By Löwdin's projections, N1's p orbital along the axis of Vzz holds 1.38 electrons, and the two across it 1.29 each on average; N2's p orbital along the axis of Vzz holds 1.45 electrons, and the two across it 1.38 each on average. These counts move charge from anions to cations, so they compare only between sites with like neighbours, and to about 0.03 electron. In our tests an imbalance of under 0.2 electron followed the gradient poorly.", "At Ac1, Ac2 and P, a coarser mesh of k-points may change the gradient by up to a quarter, or by 0.04 × 10²¹ V/m² where it is small.", "Where the asymmetry is near 1, Vzz's sign and axis say little."]}, "run_times": {"this_property": ["r²SCAN single point with electric field gradients, 2 runs (18 atoms, spin-polarised): 20 s (7×7×7 k-mesh) and 65 s (9×9×9 k-mesh) on 16 vCPUs.", "r²SCAN single point (18 atoms, 400 k-points, spin-polarised): 63 s on 16 vCPUs (Intel Xeon).", "Together these used 39 vCPU-minutes."]}}